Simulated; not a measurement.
{"formula": "Li2BeGeSe4", "space_group": "I-4", "property": "band gap under pressure", "method": {"name": "r²SCAN, from cells of slightly less and more volume with the shape and atoms relaxed, at 0 K", "program": "dft", "known_error": "In our tests of r²SCAN on nine mostly stiff crystals without moments, the gap's dE/d ln V was on average 1.0 eV from the measured one and its dE/dP 7 meV per GPa, though a soft crystal's error per GPa can be many times that."}, "notes": ["The remaining notes are on the crystal's structure and ground state.", "The gap in r²SCAN is typically 20 to 30% too narrow, by our tests."], "caution": "Some of these results are doubtful; see the notes after them.", "structure": {"cell": {"a": 5.821, "c": 10.22}, "sites": [["Li", "2a", 0, 0, 0], ["Li", "2c", 0, 0.5, 0.25], ["Be", "2b", 0, 0, 0.5], ["Ge", "2d", 0, 0.5, 0.75], ["Se", "8g", 0.2148, 0.2436, 0.6176]], "relaxed_in": "r²SCAN", "starting_structure": "a calculated one, made by putting other elements into a structure from the Materials Project or the Crystallography Open Database and relaxing it with the learned potential PET-OMat"}, "values": {"gap_slope_with_pressure_meV_per_GPa": -20.2, "gap_slope_with_log_volume_eV": 0.86, "least_direct_gap_slope_with_log_volume_eV": -2.19, "hydrostatic_bulk_modulus_GPa": 42.3}, "ground_state": {"method": "r²SCAN", "program": "dft", "energy_above_hull_meV_per_atom": 0, "band_gap_eV": 2.3, "magnetic_order": "none"}, "notes_on_the_results": {"notes": ["With 2% less and more volume (steps of 0.02 in ln V), and the shape and atoms relaxed, the pressure changes by +0.88 and −0.81 GPa, which is a bulk modulus of 42.3 GPa. Each 1% of volume changes a by 0.37% and c by 0.27%.", "The r²SCAN gap changes by −19 meV when squeezed and by +15 meV when stretched, so dE/d ln V is 0.86 eV and dE/dP is −20.2 meV per GPa.", "The least direct gap changes by +42 meV when squeezed and by −45 meV when stretched, so its dE/d ln V is −2.19 eV and its dE/dP is 51.7 meV per GPa.", "A slope of under 1 eV in the volume is within the method's error, so even its sign is unsure."]}, "run_times": {"this_property": ["r²SCAN relaxation in a fixed cell, 5 runs (8 atoms, 245 k-points): from 5 s (2 steps) to 12 s (3 steps) on 16 vCPUs, summing to 42 s.", "r²SCAN single point with band energies, 3 runs (8 atoms, 4×4×4 k-mesh): from 18 s (bands at 44 k-points) to 18 s (bands at 45 k-points) on 4 vCPUs (Intel Xeon), summing to 54 s.", "Together these used 15 vCPU-minutes."]}}